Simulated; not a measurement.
{"formula": "Ca2IrCuN", "space_group": "P4/mmm", "property": "plasma frequency and Fermi velocity", "method": {"name": "r²SCAN", "program": "The DFT code and BoltzTraP2 26.3.1", "known_error": "In our tests on 28 metals, its plasma frequencies missed the measured ones by 13% in the median and were mostly too high, most of all in the magnets Fe and FeSn, at 1.7 and 2.6 times the measured."}, "notes": ["BoltzTraP2 interpolated the bands from 210 irreducible k-points. The sums over the Fermi surface are at 300 K, without spin–orbit coupling. The plasma frequency is Drude's, unscreened. All electrons are taken to have one mean free path λ, which isn't calculated. Correlations that make electrons heavier are left out."], "structure": {"cell": {"a": 4.977, "c": 3.754}, "sites": [["Ca", "2e", 0, 0.5, 0.5], ["Ir", "1a", 0, 0, 0], ["Cu", "1c", 0.5, 0.5, 0], ["N", "1b", 0, 0, 0.5]], "relaxed_in": "r²SCAN", "starting_structure": "a calculated one from the Alexandria database"}, "values": {"plasma_frequency_eV": 4.75, "rms_fermi_velocity_1e5_m_per_s": 6.67, "resistivity_times_mean_free_path_1e-16_ohm_m2": 15.4, "lowest_plasma_frequency_eV": 2.99, "highest_plasma_frequency_eV": 7.07, "resistivity_times_mean_free_path_along_best_axis_1e-16_ohm_m2": 7.32, "resistivity_times_mean_free_path_along_worst_axis_1e-16_ohm_m2": 34.2}, "ground_state": {"method": "r²SCAN", "program": "dft", "energy_above_hull_meV_per_atom": 123, "magnetic_order": "none"}, "notes_on_the_results": {"notes": ["The plasma frequency is 2.99 eV in the ab plane and 7.07 along c, with a root mean square of 4.75. On their own k-mesh, these sums have 0.36 states per eV and atom at the Fermi level.", "The resistivity times λ is 34.2 × 10⁻¹⁶ Ω m² in the ab plane and 7.32 along c, with a harmonic mean of 15.4."]}, "run_times": {"this_property": ["r²SCAN single point with band energies, 3 runs (5 atoms, 448 k-points): from 9 s (bands at 210 k-points) to 15 s (bands at 320 k-points) on 4 vCPUs (AMD EPYC), summing to 35 s.", "BoltzTraP2, band interpolation and Boltzmann transport, 2 runs (5 atoms, 5 bands): 9 s (210 irreducible k-points) and 10 s (90 irreducible k-points) on 4 vCPUs (Intel Xeon).", "Together these used 3.6 vCPU-minutes."]}}